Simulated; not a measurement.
{"formula": "PdCuAu5", "space_group": "Cmmm", "property": "relaxed structure and formation energy", "method": {"name": "r²SCAN", "program": "dft", "known_error": "On alloys and other crystals with few anions or none in our tests, it missed measured formation enthalpies by 0.05 eV per atom and volumes by 1.5% on average. Its competing phases and elements may have used any of our builds. Put on one zero, their energies agreed within 0.13 meV per atom in nine of ten, but about one magnetic run in fifty ended in another state."}, "notes": ["A learned potential took the relaxation's first steps, and DFT finished it. No distortion of lower symmetry was looked for, except any that an order of spins or orbitals brings, so the crystal may be unstable against one.", "The values with spin–orbit coupling rest on a further run, with no atom moved. All the others leave it out.", "The hull is built from a list of measured and predicted phases of these elements, in the same method. Most of those were relaxed by a learned potential and then loosely by DFT, which in a few left the potential's cell as it was.", "In our tests the cohesive energies of 22 transition metals missed by 0.4 eV per atom on average, and a compound carries its elements' errors in proportion.", "The states at the Fermi level are averaged over about 0.1 eV.", "A label such as Au1 counts that element's sites, in the structure's order.", "The formation energy is relative to fcc Pd (ferromagnetic in r²SCAN, unlike the real metal; the moments lower that metal by about 10 meV per Pd atom), fcc Cu and fcc Au.", "Our list of phases has no other structure of this formula, so none was compared."], "values": {"formation_energy_eV_per_atom": 0.028, "energy_above_hull_meV_per_atom": 101, "cohesive_energy_eV_per_atom": 3.56, "band_gap_eV": 0.0, "states_at_fermi_level_per_eV_per_atom": 0.31, "unenhanced_sommerfeld_coefficient_mJ_per_K2_per_mol_of_atoms": 0.73, "density_g_per_cm3": 15.41, "volume_Å3_per_atom": 17.77, "magnetic_order": "none", "formation_energy_with_spin_orbit_eV_per_atom": 0.021, "band_gap_with_spin_orbit_eV": 0.0, "states_at_fermi_level_with_spin_orbit_per_eV_per_atom": 0.33, "dimensions_of_bonding": 3, "is_polar": false, "nearest_neighbours_Å": {"Pd–Au": 2.77, "Au–Au": 2.8, "Cu–Au": 2.8}, "neighbours": {"Pd": "10 Au (8 at 2.77 and 2 at 2.87 Å)", "Cu": "10 Au (8 at 2.80 and 2 at 2.81 Å)", "Au1": "8 Au at 2.80 Å, 2 Cu at 2.81 Å and 2 Pd at 2.87 Å [cuboctahedron]", "Au2": "2 Pd at 2.77 Å, 6 Au (3 at 2.80, 2 at 2.81 and 1 at 2.93 Å) and 2 Cu at 2.80 Å"}, "lowest_mixture_of_other_formulas": [{"formula": "PdAu3", "space_group": "P4/mmm", "share_of_atoms": 0.571, "formation_energy_eV_per_atom": -0.094, "structure_is_by_analogy": true}, {"formula": "CuAu2", "space_group": "I4/mmm", "share_of_atoms": 0.429, "formation_energy_eV_per_atom": -0.046, "structure_is_from": "Alexandria"}], "energy_above_that_mixture_meV_per_atom": 101}, "structure": {"cell": {"a": 5.624, "b": 7.717, "c": 5.733}, "sites": [["Pd", "2a", 0, 0, 0], ["Cu", "2c", 0.5, 0, 0.5], ["Au", "2d", 0, 0, 0.5], ["Au", "8m", 0.25, 0.25, 0.2442]], "relaxed_in": "r²SCAN", "before_relaxation": {"source": "a calculated one from the Alexandria database", "space_group": "Cmmm", "cell": {"a": 5.694, "b": 7.917, "c": 5.738}, "sites": [["Pd", "2a", 0, 0, 0], ["Cu", "2c", 0.5, 0, 0.5], ["Au", "2d", 0, 0, 0.5], ["Au", "8m", 0.25, 0.25, 0.2451]]}}, "notes_on_the_results": {"notes": ["No lower state came from starting with parallel or opposed spins."]}, "run_times": {"relaxation_and_ground_state": ["The learned potential PET-MAD, first guess at the structure, which DFT may not use (7 atoms): 18 s on 4 vCPUs (AMD EPYC).", "r²SCAN single point, 10 runs (7 atoms): from 10 s (72 k-points, spin-polarised) to 41 s (810 k-points) on 4 vCPUs (Intel Xeon), summing to 3.2 min.", "r²SCAN single point, 5 runs (14 atoms, spin-polarised, light settings): from 8 s (144 k-points) to 21 s (150 k-points) on 16 vCPUs, summing to 79 s.", "r²SCAN relaxation, 2 runs (7 atoms, 5 steps): 13 s (810 k-points) and 14 s (320 k-points) on 16 vCPUs (Intel Xeon).", "r²SCAN single point with band energies (7 atoms, 384 k-points, bands at 256 k-points): 14 s on 16 vCPUs (Intel Xeon).", "r²SCAN single point with density of states (7 atoms, 180 k-points, 1,440-point k-mesh for the density of states): 20 s on 4 vCPUs (Intel Xeon).", "r²SCAN+SOC single point with density of states (7 atoms, 180 k-points, 1,440-point k-mesh for the density of states): 18 s on 16 vCPUs (AMD EPYC).", "Together these used 52 vCPU-minutes."]}}